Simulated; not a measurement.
{"formula": "Nb4InC2As", "space_group": "P-6m2", "property": "electric field gradients and quadrupole couplings", "method": {"name": "r²SCAN", "program": "dft", "known_error": "In our tests on 74 crystals, 83 quadrupole couplings of various elements lay typically 10% from the measured ones, and within 25% four times in five, though small ones can be far off."}, "notes": ["The gradients are for atoms at rest. Vzz is the tensor's principal value of largest size. A coupling is the size of eQVzz/h, for the isotope's tabulated quadrupole moment Q (Stone, IAEA, INDC(NDS)-0833, 2021). A site's number counts its element's sites in the structure's order.", "Spin–orbit coupling is left out, which can move the gradients at and beside In. In our tests it moved some heavy elements' by next to nothing, and Bi's in Bi₂Se₃ by over half.", "At Nb1, Nb2, In and C, a coarser mesh of k-points may change the gradient by up to a quarter, or by 0.04 × 10²¹ V/m² where it is small."], "values": {"sites": {"Nb1": {"Vzz_1e21_V_per_m2": -0.04}, "Nb2": {"Vzz_1e21_V_per_m2": 2.99, "asymmetry": 0.0, "isotope": "93Nb", "quadrupole_coupling_size_MHz": 23.1, "highest_NQR_line_MHz": 3.85}, "In": {"Vzz_1e21_V_per_m2": -21.9, "asymmetry": 0.0, "isotope": "115In", "quadrupole_coupling_size_MHz": 409, "highest_NQR_line_MHz": 68.2}, "C": {"Vzz_1e21_V_per_m2": 0.19, "asymmetry": 0.0}, "As": {"Vzz_1e21_V_per_m2": -4.23, "asymmetry": 0.0, "Vzz_axis": "along c", "isotope": "75As", "quadrupole_coupling_size_MHz": 31.8, "highest_NQR_line_MHz": 15.9}}}, "structure": {"cell": {"a": 3.262, "c": 13.143}, "sites": [["Nb", "2g", 0, 0, 0.3583], ["Nb", "2h", "1/3", "2/3", 0.1818], ["In", "1a", 0, 0, 0], ["C", "2i", "2/3", "1/3", 0.2669], ["As", "1d", "1/3", "2/3", 0.5]], "relaxed_in": "r²SCAN", "starting_structure": "a calculated one, made by putting other elements into a structure from the Materials Project or the Crystallography Open Database and relaxing it with the learned potential PET-OMat"}, "ground_state": {"method": "r²SCAN", "program": "dft", "energy_above_hull_meV_per_atom": 13, "magnetic_order": "none"}, "notes_on_the_results": {"notes": ["By Löwdin's projections, As's p orbital along the axis of Vzz holds 1.28 electrons, and the two across it 1.19 each on average. These counts move charge from anions to cations, so they compare only between sites with like neighbours, and to about 0.03 electron. In our tests an imbalance of under 0.2 electron followed the gradient poorly.", "At Nb1 the asymmetry comes out as 0.00, and 93Nb's coupling and highest NQR line as 0.306 and 0.051 MHz. Only Vzz is given as a value, and it shows only that the gradient is near zero, since in a metal so small a one may be mostly the k-mesh's noise."]}, "run_times": {"this_property": ["r²SCAN single point with electric field gradients (8 atoms, 4,375 k-points): 19 s on 16 vCPUs (AMD EPYC).", "r²SCAN single point with electric field gradients (8 atoms, 1,815 k-points): 22 s on 4 vCPUs (AMD EPYC).", "r²SCAN single point (8 atoms, 900 k-points): 27 s on 4 vCPUs (AMD EPYC).", "Together these used 8.3 vCPU-minutes."]}}